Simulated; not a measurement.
{"formula": "La3FeInS7", "space_group": "P6_3", "property": "thermal expansion", "method": {"name": "the quasi-harmonic approximation to first order (Grüneisen's relation), by finite displacements in r²SCAN", "program": "The DFT code for the forces and stresses, with our own scripts for the phonons and their sums", "known_error": "In our test of r²SCAN on 31 insulators without moments, mostly simple and all bonded in three dimensions, which left out unsettled results, the mean coefficient near 300 K was typically 9% from the measured one, and nine in ten were within 20%."}, "notes": ["The remaining notes are on the crystal's structure and ground state.", "r²SCAN can choose the wrong magnetic order, or give one to a crystal that really has none."], "caution": "The crystal's structure or ground state is in some doubt; see the notes after the results.", "values": {"mean_linear_expansion_at_300_K_1e-6_per_K": null}, "structure": {"cell": {"a": 10.179, "c": 6.337}, "sites": [["La", "6c", 0.1497, 0.3737, 0], ["Fe", "2a", 0, 0, 0.3109], ["In", "2b", "1/3", "2/3", 0.4275], ["S", "2b", "1/3", "2/3", 0.8067], ["S", "6c", 0.0829, 0.5683, 0.2613], ["S", "6c", 0.0939, 0.2268, 0.5722]], "relaxed_in": "r²SCAN", "starting_structure": "a measured one from the Crystallography Open Database"}, "ground_state": {"method": "r²SCAN", "program": "dft", "energy_above_hull_meV_per_atom": 13, "magnetic_order": "antiferromagnetic", "kind_of_order_is_decided_in_this_method": false}, "notes_on_the_results": {"notes": ["The expansion isn't settled, since its wavevectors have to be checked by a finer set, which would probably take longer than a run is given here. The numbers that follow may be far off, and aren't counted as results. The phonons are frozen waves at 2 special wavevectors, in supercells of up to 48 atoms, with the crystal pulled and pushed by up to 0.8%. The wavevectors were chosen from the lattice alone, since none of the learned potentials could guide the choice.", "At 300 K the mean linear coefficient is 10.5 × 10⁻⁶/K: 9.7 across c and 12.1 along c. The mean coefficient is 6.6 at 100 K, 9.6 at 200 K, 10.8 at 400 K, 11.0 at 500 K, 11.1 at 700 K, 11.2 at 1000 K and 11.2 at 1300 K, and averages 11.0 from 300 to 1000 K. The modes and the stiffness are kept as at 0 K, so above 300 K a real crystal's coefficient usually rises further than these do.", "At 300 K the coefficient is the mean Grüneisen parameter, 1.05, times the heat capacity, 1.62 J/(K cm³), over three times the bulk modulus, 54.2 GPa by Reuss's bound, all at the volume that zero-point motion gives at 0 K. The first two multiply to the thermal pressure coefficient, by which the pressure rises at fixed volume: 1.71 MPa/K. The full quasi-harmonic approximation, which lets the crystal soften as it swells and here, as a simplification, takes each frequency as a straight line in the strain, gives 10.9 × 10⁻⁶/K, and in insulators tends to overshoot.", "The lowest third of the modes, at 77 cm⁻¹ on average and with 55% of their kinetic energy on La, have a Grüneisen parameter of 0.87, and add 3.1 × 10⁻⁶/K to the mean coefficient. For the middle third (172 cm⁻¹, 68% on S) those are 1.12 and 3.8, and for the highest (276 cm⁻¹, 91% on S) 1.18 and 3.6. Each parameter may be off by 0.4 or more. Modes with a negative Grüneisen parameter cancel 1% of what the rest adds.", "If the cell were held, the thermal pressure would grow by 1.76 across c and 1.64 along c, in MPa/K. The compliances that turn that into strain, at the volume of 0 K, are S₁₁ + S₁₂ = 12.0, S₁₃ = −6.89 and S₃₃ = 22.1 per TPa.", "Zero-point motion changes the static crystal's volume by +0.44%, and warming to 300 K by a further +0.65%, which makes 23.96 Å³ per atom. That takes the bulk modulus from the static crystal's 55.1 GPa to 53.0. The heat capacity at 300 K is 23.2 J/(K·mol of atoms) at constant volume, and 23.5 at constant pressure.", "The calculated modes' frequencies follow, in cm⁻¹ at the volume of 0 K, with each one's Grüneisen parameter under an even pressure in brackets. At M, which stands for 50.0% of the zone: 33 (−0.80), 41 (0.86), 42 (0.32), 45 (0.64), 53 (1.22), 59 (1.10), 62 (1.03), 66 (0.81), 70 (0.62), 72 (1.41), 75 (0.38), 75 (1.19), 77 (0.46), 80 (0.51), 82 (0.54), 84 (1.08), 89 (2.17), 92 (1.57), 94 (1.38), 98 (1.50), 101 (0.82), 106 (1.43), 112 (1.52), 112 (1.22), 125 (1.16), 129 (0.73), 133 (0.56), 137 (0.55), 142 (1.16), 142 (0.87), 148 (0.75), 157 (1.06), 165 (1.36), 165 (1.19), 167 (0.78), 167 (0.98), 174 (0.61), 177 (0.94), 178 (0.85), 185 (1.26), 192 (1.22), 194 (1.41), 202 (0.98), 204 (1.25), 206 (0.83), 209 (1.48), 212 (1.57), 214 (1.58), 217 (1.49), 219 (2.47), 224 (1.53), 227 (1.60), 230 (1.62), 233 (1.55), 237 (1.85), 243 (1.38), 244 (0.67), 260 (0.73), 267 (0.33), 273 (1.50), 279 (1.29), 279 (1.42), 281 (1.47), 286 (1.40), 311 (0.77), 318 (0.77), 320 (0.68), 322 (0.65), 326 (0.67), 327 (0.61), 356 (1.10), 356 (1.09). At L, which stands for 50.0% of the zone: 2 × 44 (0.03), 2 × 52 (−0.63), 2 × 55 (1.12), 2 × 64 (0.41), 2 × 67 (0.96), 2 × 75 (0.82), 2 × 79 (1.05), 2 × 86 (1.11), 2 × 90 (1.50), 2 × 104 (0.89), 2 × 105 (0.89), 2 × 111 (1.29), 2 × 116 (1.07), 2 × 133 (1.29), 2 × 152 (1.28), 2 × 165 (1.38), 2 × 167 (1.37), 2 × 173 (0.99), 2 × 177 (1.04), 2 × 182 (1.01), 2 × 188 (0.93), 2 × 192 (1.19), 2 × 204 (1.25), 2 × 214 (1.56), 2 × 217 (1.61), 2 × 226 (1.98), 2 × 231 (1.20), 2 × 238 (1.78), 2 × 253 (0.75), 2 × 264 (0.46), 2 × 275 (1.51), 2 × 283 (1.41), 2 × 313 (0.77), 2 × 315 (0.74), 2 × 324 (0.54), 2 × 360 (1.06).", "In DFT the crystal has no imaginary mode at the wavevectors that were calculated for these numbers, at the volume that it has at rest. But in the learned potential PET-OMat, which relaxes the structure in place of DFT, the crystal has an imaginary mode of 85i cm⁻¹ at rest or under a slight strain. None of the distortions that DFT tried, which a separate search in learned potentials chose and which were frozen in with nothing relaxed, lowers its energy by as much as 0.3 meV per atom. If it has a very soft mode after all, so few wavevectors miss what that adds. Left out are defects, melting and other changes of phase, and any anharmonicity beyond the modes' shift with strain. The spins are held in their order of 0 K at every temperature, so the change of volume as that order is lost, as in Invar, is left out too, as is their heat capacity. Heat's excitation of an ion's low-lying d or f levels isn't calculated, so where such levels are unequally filled the axes can be far off.", "A separate calculation of its harmonic spectrum, by frozen waves, found no imaginary mode at its own wavevectors.", "The remaining notes are on the crystal's structure and ground state.", "The magnetic order is undecided, since the states that were compared may fill their orbitals differently.", "A distortion to a lower symmetry strains the crystal by up to 0.6% and shifts atoms by up to 0.04 Å, which is averaged out in the structure that is given.", "Without a U, the gap in r²SCAN of a compound with moments on an open d shell can be several times too narrow."]}, "run_times": {"this_property": ["The learned potential PET-OMat, relaxation, and quasi-harmonic phonons in supercells (24-atom unit cell): 3.0 min on 4 vCPUs (Intel Xeon).", "The learned potential PET-OMat, search for soft phonons and shears in small supercells, with nothing relaxed (48-atom unit cell, 8 irreducible q-points): 69 s on 4 vCPUs (Intel Xeon).", "The learned potential PET-MAD, search for soft phonons and shears in small supercells, with nothing relaxed (48-atom unit cell, 8 irreducible q-points): 77 s on 4 vCPUs (Intel Xeon).", "r²SCAN single point, 374 runs (spin-polarised): from 2.1 min (24 atoms, 96 k-points) to 21 min (48 atoms, 48 k-points) on 16 vCPUs, summing to 49 h.", "r²SCAN single point (24 atoms, 96 k-points, spin-polarised): 3.7 min on 16 vCPUs (AMD EPYC).", "Together these used 789 vCPU-hours."]}}